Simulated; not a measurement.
{"formula": "CaSi2", "space_group": "R-3m", "property": "relaxed structure and formation energy", "method": {"name": "r²SCAN", "program": "dft", "known_error": "On alloys and other crystals with few anions or none in our tests, it missed measured formation enthalpies by 0.05 eV per atom and volumes by 1.5% on average."}, "notes": ["A learned potential took the relaxation's first steps, and DFT finished it. No distortion of lower symmetry was looked for, except any that an order of spins or orbitals brings, so the crystal may be unstable against one.", "The hull is built from a list of measured and predicted phases of these elements, in the same method. Most of those were relaxed by a learned potential and then loosely by DFT, which in a few left the potential's cell as it was.", "The states at the Fermi level are averaged over about 0.1 eV.", "A label such as Si1 counts that element's sites, in the structure's order.", "The formation energy is relative to fcc Ca and diamond Si.", "The relaxed crystal is itself among the listed phases, one from the Materials Project."], "values": {"formation_energy_eV_per_atom": -0.431, "energy_above_hull_meV_per_atom": 0, "cohesive_energy_eV_per_atom": 4.24, "band_gap_eV": 0.0, "states_at_fermi_level_per_eV_per_atom": 0.15, "unenhanced_sommerfeld_coefficient_mJ_per_K2_per_mol_of_atoms": 0.35, "density_g_per_cm3": 2.44, "volume_Å3_per_atom": 21.85, "magnetic_order": "none", "dimensions_of_bonding": 3, "is_polar": false, "nearest_neighbours_Å": {"Si–Si": 2.38, "Ca–Si": 3.01}, "neighbours": {"Ca": "7 Si (3 at 3.01 and 4 at 3.10 Å) [3 more Si at 3.62 Å]", "Si1": "3 Si at 2.43 Å and 4 Ca at 3.10 Å", "Si2": "3 Si at 2.38 Å and 3 Ca at 3.01 Å"}, "shortest_distances_of_other_pairs_Å": {"Ca–Ca": 3.87}, "lowest_mixture_of_other_formulas": [{"formula": "Ca3Si4", "space_group": "P6_3/m", "share_of_atoms": 0.778, "formation_energy_eV_per_atom": -0.534, "structure_is_from": "the Materials Project"}, {"formula": "Si", "share_of_atoms": 0.222}], "energy_above_that_mixture_meV_per_atom": -16}, "measured": ["The measured enthalpy of formation is −0.392 ± 0.017 eV per atom, at 298 K, from vapour pressures by Knudsen effusion, taken here to be of the form with space group R-3m (Brutti et al., Journal of Alloys and Compounds, 2001).", "The measured highest Raman-active phonon that isn't an LO mode is about 415 cm⁻¹, by Raman spectroscopy, on a powder (Kozma et al., Small, 2024).", "A measured enthalpy of formation is usually for about 298 K, and from the elements in their standard states. It includes zero-point motion and the heat that the compound and its elements take up from 0 K, which a calculated formation energy leaves out.", "Measured: band gap 0 eV (6-layer polytype, metallic, no gap).", "Measured: density 2.5 g/cm³ (298 K).", "Measured: density 2.5 g/cm³ (C12).", "Measured: formation enthalpy -151.04 kJ/mol.", "Measured: formation enthalpy -151 kJ/mol (C12, 298 K).", "Measured on CaSi2 (P-3m1): volume 22.25 Å³/atom (diffraction)."], "structure": {"cell": {"a": 3.867, "c": 30.373}, "sites": [["Ca", "6c", 0, 0, 0.0802], ["Si", "6c", 0, 0, 0.1824], ["Si", "6c", 0, 0, 0.3468]], "relaxed_in": "r²SCAN", "before_relaxation": {"source": "a calculated one from the Materials Project", "space_group": "R-3m", "cell": {"a": 3.87, "c": 30.348}, "sites": [["Ca", "6c", 0, 0, 0.0799], ["Si", "6c", 0, 0, 0.1823], ["Si", "6c", 0, 0, 0.3465]]}}, "notes_on_the_results": {"notes": ["Another structure of this formula, one from the Materials Project in space group R-3m too, lies 1 meV per atom above the crystal, which counts as a tie, and its volume is about 3% larger.", "No moments survive from a start with parallel spins.", "Its electrons could fill whole bands, but these overlap the next by at least 1.23 eV."]}, "run_times": {"relaxation_and_ground_state": ["r²SCAN single point, 4 runs (6 atoms): from 5 s (338 k-points, light settings) to 13 s (338 k-points, spin-polarised, light settings) on 4 vCPUs, summing to 33 s.", "r²SCAN relaxation (6 atoms, 432 k-points, 4 steps): 13 s on 4 vCPUs (AMD EPYC).", "r²SCAN single point with band energies (6 atoms, 432 k-points, bands at 208 k-points): 11 s on 4 vCPUs (AMD EPYC).", "Together these used 3.8 vCPU-minutes."]}}